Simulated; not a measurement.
{"material": "amorphous Si₂₄Ge₁₆S₄₄Se₁₆", "nominal_atomic_percent": {"Ge": 16.0, "S": 44.0, "Se": 16.0, "Si": 24.0}, "how_its_cells_were_made": "A learned potential (a NEP) cooled 6 melts of about 100 atoms (starting temperature 1200 K) at 0.7 K/ps, under 0.3 GPa, and another, PET-MAD, annealed them. VASP, in r²SCAN+rVV10 without spin, then relaxed each glass's atoms and volume at 0 K. The melts were cooled under a load, which was chosen to bring six trial glasses near their measured densities. So fast a quench leaves more disorder than a real glass has, and the composition may really crystallise or unmix.", "cell": "Number 1 of 6. One cell's values scatter about the glass's.", "atoms_in_the_cell": {"Ge": 16, "S": 44, "Se": 16, "Si": 24}, "structure": {"method": "A learned potential's quench, last relaxed in r²SCAN+rVV10 by our DFT code.", "cubic_cell_side_angstrom": 14.117, "positions_angstrom": {"Ge": [[2.86, 13.53, 8.74], [4.63, 0.1, 12.61], [4.05, 0.29, 0.94], [9.52, 1.14, 1.85], [3.39, 12.57, 11.1], [2.54, 2.22, 1.48], [0.25, 1.58, 2.51], [2.01, 12.34, 5.24], [3.12, 12.32, 2.01], [3.1, 4.56, 5.16], [11.08, 3.25, 1.79], [12.46, 8.27, 4.0], [0.94, 5.47, 4.36], [5.69, 1.63, 3.77], [4.89, 14.05, 5.45], [4.11, 3.41, 3.14]], "S": [[8.62, 11.06, 12.39], [9.2, 8.46, 6.41], [11.37, 2.22, 4.84], [9.99, 6.56, 11.01], [0.79, 2.6, 4.63], [8.53, 3.4, 10.21], [4.26, 2.07, 11.58], [4.64, 8.05, 9.5], [1.57, 7.17, 14.11], [9.67, 8.04, 2.96], [12.28, 0.5, 11.0], [7.5, 6.03, 8.49], [6.61, 8.53, 3.86], [11.96, 13.07, 6.39], [5.62, 11.35, 13.62], [10.91, 13.47, 2.84], [6.9, 0.12, 12.15], [10.05, 0.04, 13.7], [0.56, 13.39, 9.04], [5.66, 5.06, 11.23], [1.49, 0.11, 12.38], [0.78, 10.5, 0.8], [11.37, 10.97, 0.29], [3.34, 11.39, 7.83], [2.46, 6.18, 11.08], [13.02, 2.15, 7.6], [7.56, 2.57, 4.53], [5.57, 3.14, 8.23], [8.8, 11.89, 5.23], [9.41, 11.3, 8.35], [2.41, 3.8, 7.2], [8.09, 11.11, 1.9], [7.39, 8.34, 0.3], [12.01, 8.57, 8.87], [13.48, 6.07, 10.38], [10.86, 5.21, 8.15], [5.62, 5.03, 2.66], [8.33, 5.54, 5.03], [6.29, 9.99, 7.04], [1.3, 8.84, 9.06], [13.22, 13.91, 0.19], [0.34, 4.96, 2.23], [0.97, 2.65, 10.46], [1.88, 3.44, 13.76]], "Se": [[13.16, 5.37, 5.8], [12.74, 10.68, 3.67], [1.06, 13.31, 3.06], [9.42, 0.78, 7.53], [4.65, 6.12, 6.12], [6.23, 13.72, 7.44], [1.1, 7.92, 3.77], [8.73, 4.34, 1.39], [2.71, 0.45, 6.35], [4.43, 12.04, 4.25], [2.99, 9.62, 12.27], [6.32, 0.55, 1.78], [13.29, 9.34, 12.03], [11.81, 3.22, 13.47], [5.58, 11.26, 10.31], [12.44, 7.84, 1.39]], "Si": [[9.21, 5.3, 9.49], [6.74, 4.32, 9.54], [0.46, 7.01, 1.76], [12.89, 10.15, 1.5], [6.83, 12.16, 12.05], [4.25, 5.97, 9.94], [7.48, 10.44, 14.1], [13.14, 3.09, 5.67], [2.23, 2.15, 12.13], [7.93, 9.02, 2.25], [8.36, 10.42, 6.71], [9.89, 12.77, 6.86], [4.18, 4.76, 7.89], [1.02, 9.1, 13.32], [11.93, 1.04, 13.09], [5.43, 11.68, 7.99], [11.41, 13.06, 0.91], [13.7, 8.17, 10.09], [2.77, 8.21, 10.46], [11.58, 6.59, 9.59], [11.49, 1.04, 6.63], [7.58, 4.37, 3.3], [8.38, 7.59, 4.61], [0.26, 0.63, 10.65]]}}, "density": {"method": "The volume that VASP's r²SCAN+rVV10 gave after the learned potential's quench.", "known_error": "It was about 4% under the measured density in 32 chalcogenide glasses and films.", "g_per_cm3": 2.66}, "thermal_conductivity": {"method": "Calculated by the harmonic theory of Allen and Feldman, in r²SCAN+rVV10 without spin, by our plane-wave PAW DFT code. That relaxed the cell's atoms again at its volume, to 0.003 eV/Å, and found its force constants by perturbation theory, at 300 eV and Γ. They were interpolated to 4×4×4 wavevectors. The long-ranged forces of the Born charges are left out in this cell, where the filled and empty levels at that k-point, which may be a defect's, lie within 0.5 eV, and the levels there are smeared by 0.05 eV. A mode's diffusivity sums its couplings to the others by the heat flux, and we gave that sum's delta function a Gaussian's standard deviation of 0.65 meV, which is four spacings of the lower half of the modes. The modes have Bose–Einstein statistics, and the structure is frozen at every temperature. Anharmonicity, the long free paths of sound waves, any electrons' heat and a film's interfaces are left out.", "known_error": "It usually reads low, and it failed its check on changes. For about 35 chalcogenide glasses and films at room temperature, it gave a median of about 0.75 of the measured value, and 0.6 to 1.15 for eight in ten. Most bulk selenides read about 0.7, as did Ge₂Sb₂Te₅, the best-measured film, while one laboratory's films and two Te-rich glasses mostly read high. It followed the changes among bulk Ge–Ga–Se glasses, but among like tellurides it did worse than assuming none. Other temperatures are unchecked, and many such glasses soften or crystallise below 600 K.", "at_300_k_w_per_m_k": 0.207, "along_x_y_and_z_at_300_k_w_per_m_k": [0.265, 0.172, 0.183], "by_temperature_w_per_m_k": {"100 K": 0.162, "150 K": 0.183, "200 K": 0.195, "250 K": 0.202, "300 K": 0.207, "400 K": 0.212, "500 K": 0.215, "600 K": 0.217}}, "run_times": ["r²SCAN+rVV10 relaxation, perturbation theory and Allen–Feldman sums in our DFT code (100 atoms): 573 s on 16 vCPUs (AMD EPYC)."]}